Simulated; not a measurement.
{"film": "amorphous La₂O₃", "guest": "Rh", "method": "Plane-wave PAW DFT in our DFT code, at Γ, in fixed periodic cells with one added atom of the guest. Many starts were proposed by a learned potential, and r²SCAN found every structure here, with a cutoff of 330 eV, coarse grids and a held total spin. Energies are single points at those structures, with a free spin and the program's search for lower electronic states, in r²SCAN, r²SCAN+rVV10 and PBEsol at 570 eV, and in HSE06 and DD-PBE0 at 510 eV. (The cutoffs are smooth, and the program's warnings quote their upper ends, 10% higher.) Another method may prefer another site, spin or path than r²SCAN's. DD-PBE0 is PBE0 with 1/ε∞ of exact exchange, here 0.24. A full shell with a wide gap was tested for a magnetic state only in r²SCAN. There is no spin–orbit coupling, and no thermal or zero-point term. A cell's highest filled and lowest empty Kohn–Sham levels are given where they lie at the guest, shifted for its images, which can put them outside the gap.", "cells": "The film is modelled by 6 periodic cells, with no surface, which were chosen from 9 for a low energy and a wide gap. First the learned potential PET-MAD-S 1.6 quenched them from the melt at a median rate of about 400 K/ps, with springs to keep hot anions from pairing. r²SCAN, in an earlier build of our DFT code, then aged each by keeping whichever of over 100 local disturbances lowered it, and r²SCAN+rVV10 relaxed it to zero stress. This record uses 2 of them. Cell 2 is left out, as its film partly crystallised during the searches.", "check_against_measurements": "We found no measured energy of solution or charge level to check these against. Ten ions' bonds in silica, two silicate glasses and As₂Se₃ were a mean of 3.7% from those in X-ray absorption, and mostly too long, which missed our mark of 3%. The measured ions have compensating charges nearby, which these lack, and six are in a glass of another composition.", "known_errors": "Cells scatter by a median 0.14 eV, and in 10 trials another seed's first search moved the stablest energy by a mean of 0.15 eV (each about 6% of a typical one), and at worst by 0.65 eV. In cells four times as large, 9 energies at charge +1 moved by a mean of 0.02 eV (about 1%), 16 at +2 by 0.10 eV (2%), and 10 at higher charges by 0.25 eV (5%), and at worst by 0.53 eV. About a tenth of charged sites have a potential that is centred away from the guest, and can be further off. VASP's r²SCAN, at the same structures, differed from 21 energies of solution by a mean of 0.04 eV (1.5%). A search twice as hard found a site over 0.1 eV lower for 16 of 81 charges, and ended that much higher for 3. Real films have rarer and deeper sites, and other defects, than a few small cells do, and their density may differ.", "film_alone": {"atoms_in_a_cell": {"La": 42, "O": 63}, "density_g_per_cm3": 6.2, "r²SCAN_permittivity_at_Γ_as_a_median_of_three_cells": {"static": 26.45, "optical": 4.24}, "gap_at_Γ_eV": {"r²SCAN": 3.77, "r²SCAN+rVV10": 3.68, "PBEsol": 3.3, "HSE06": 4.79, "DD-PBE0": 5.44}}, "definitions": "An energy of solution is that of moving one atom from its own crystal (fcc Rh, relaxed in each semilocal method on a dense mesh), or from the vacuum, to the lowest site found in a cell. Any electrons go to or from the middle of that method's gap. A real contact sets another Fermi level, and each eV higher adds the charge × 1 eV, so a negative energy needn't mean that the metal dissolves. A charge is the whole cell's, and needn't be the guest's oxidation state. Its images are corrected by Kumagai and Oba's scheme. Charges from −1 to +3 were tried. A learned potential relaxed over 100 starts in a cell, in its voids and its bonds, and at each charge r²SCAN relaxed the lowest few and some others. In cell 3 r²SCAN also started from low sites found there for Au, Pt and Zn. The guest replaces no atom, so a slow reaction with the film could end lower. A charge has values only if r²SCAN leaves no loose electron, hole or spin in the film in at least half of the cells, though the film's own bonds may take up or give a pair of electrons. A level under 0 or over the gap lies in a band. Two of the film's atoms count as bonded up to 0.33 Å over their covalent radii's sum, unless both are Si, Ge, B or P and they share two or more N, O or C neighbours. A bond is listed as broken or made only if their distance also changes by over 0.5 Å, and a metal's contacts with metals, Si or Ge aren't listed.", "references'_moments_μB": {"the_free_atom": 3.0}, "methods_agree_on": {"the_sign_from_its_crystal": true, "the_sign_from_the_free_atom": true}, "doubts": ["Some of these results are doubtful; see the notes after them."], "notes_on_the_results": {"doubts": ["At charge 0 in cell 1, a site that was lower only by the film's own settling was passed over.", "At charge +1 in cell 1, the film ends 0.59 eV lower in r²SCAN once the guest is taken out again, and that gain isn't counted.", "At charge +1 in cell 3, the film ends 1.46 eV lower in r²SCAN once the guest is taken out again, and that gain isn't counted.", "At charge +2 in cell 1, the film ends 0.59 eV lower in r²SCAN once the guest is taken out again, and that gain isn't counted.", "At charge +2 in cell 3, the film ends 1.46 eV lower in r²SCAN once the guest is taken out again, and that gain isn't counted.", "At charge +3 in cell 1, a site that was lower only by the film's own settling was passed over.", "At charge +3 in cell 3, the film ends 1.46 eV lower in r²SCAN once the guest is taken out again, and that gain isn't counted."]}, "run_times": ["the guest's starting places, by geometry alone, 2 runs: 10 to 11 s each on 4 vCPUs (AMD EPYC).", "relaxations with a learned potential, and not DFT, 20 runs (106 atoms): 3 to 22 s each on one shared H100.", "relaxations at each charge, in r²SCAN at the searches' cutoff, in our DFT code, 2 runs (106 atoms): 8,152 to 9,827 s each on 16 vCPUs (Intel Xeon, Intel Xeon 6975P-C).", "relaxations at each charge, in r²SCAN at the searches' cutoff, in our DFT code, 6 runs (106 atoms): 606 to 3,136 s each on 4 vCPUs (AMD EPYC, AMD EPYC 9755).", "single points in r²SCAN, then r²SCAN+rVV10, then PBEsol, with the search for lower states, in our DFT code, 12 runs (105 to 106 atoms): 85 to 1,127 s each on 8 vCPUs (AMD EPYC, AMD EPYC 9755, Intel Xeon).", "single points in HSE06, then DD-PBE0, with the search for lower states, in our DFT code, 2 runs (105 atoms): 14 to 15 s each on one H200.", "relaxations of the film with the guest taken out, in r²SCAN at the searches' cutoff, in our DFT code, 5 runs (105 atoms): 206 to 1,411 s each on 4 vCPUs (AMD EPYC 9755, Intel Xeon).", "single points in r²SCAN, with the search for lower states, in our DFT code, 3 runs (105 atoms): 344 to 672 s each on 8 vCPUs (AMD EPYC 9755, Intel Xeon).", "single points in HSE06, then DD-PBE0, with the search for lower states, in our DFT code, 10 runs (106 atoms): 33 to 57 s each on one H100.", "the free atom in r²SCAN, in our DFT code (1 atoms): 34 s on 8 vCPUs (AMD EPYC).", "the free atom in r²SCAN+rVV10, in our DFT code (1 atoms): 91 s on 8 vCPUs (Intel Xeon).", "the free atom in PBEsol, in our DFT code (1 atoms): 21 s on 8 vCPUs (AMD EPYC).", "the free atom in HSE06, in our DFT code (1 atoms): 59 s on 8 vCPUs (Intel Xeon).", "the free atom in DD-PBE0, in our DFT code (1 atoms): 31 s on 8 vCPUs (AMD EPYC).", "the guest's own crystal, relaxed in r²SCAN, in our DFT code (1 atoms): 12 s on 8 vCPUs (AMD EPYC).", "the guest's own crystal, relaxed in r²SCAN+rVV10, in our DFT code (1 atoms): 25 s on 8 vCPUs (Intel Xeon).", "the guest's own crystal, relaxed in PBEsol, in our DFT code (1 atoms): 13 s on 8 vCPUs (AMD EPYC)."]}